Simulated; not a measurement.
{"formula": "Ca2MnS3", "space_group": "Pnma", "property": "band gap", "method": {"name": "HSE06, without phonons or spin–orbit coupling", "program": "dft", "known_error": "In our tests on eight chalcogenides of divalent manganese, HSE06 missed the measured gap by 0.3 eV on average, and was about 1 eV too narrow in the one oxide."}, "notes": ["Whether the gap is direct is judged in the zone of the magnetic cell, which is twice as large as the crystal's primitive cell and folds its bands.", "Excitations within a partly filled d shell can absorb light far below this gap.", "The remaining notes are on the crystal's structure and ground state.", "r²SCAN can choose the wrong magnetic order, or give one to a crystal that really has none."], "values": {"band_gap_eV": 3.04, "gap_type": "direct", "least_direct_gap_eV": 3.04}, "structure": {"cell": {"a": 8.354, "b": 3.895, "c": 15.954}, "sites": [["Ca", "4c", 0.1035, 0.25, 0.2201], ["Ca", "4c", 0.2041, 0.25, 0.9493], ["Mn", "4c", 0.0978, 0.25, 0.6215], ["S", "4c", 0.0579, 0.25, 0.4018], ["S", "4c", 0.1545, 0.25, 0.7693], ["S", "4c", 0.3652, 0.25, 0.5716]], "relaxed_in": "r²SCAN", "starting_structure": "a calculated one from the Alexandria database"}, "ground_state": {"method": "r²SCAN", "program": "dft", "energy_above_hull_meV_per_atom": 90, "band_gap_eV": 2.11, "magnetic_order": "antiferromagnetic"}, "run_times": {"this_property": ["HSE06 single point with band energies (48 atoms, 6 k-points, bands at 6 k-points, spin-polarised): 2.0 min on 32 vCPUs (AMD EPYC)."]}}